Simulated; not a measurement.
{"material": "amorphous Be₀.₉Mg₀.₁O₁ on GaN", "family": "amorphous insulators on GaN and silicon carbide", "design": {"channel": "GaN", "host": "Be", "guest": "Mg", "share": 0.1, "nitrogen": 0}, "what": "one periodic stack of amorphous Be₀.₉Mg₀.₁O₁ and GaN(0001), with two interfaces", "formula": "Be71Ga120Mg8H18N120O88", "method": "Quenched from the melt with the learned potential PET-MAD, and partly relaxed in r²SCAN with the channel's inner planes held. The barriers use this stack's line-up, HSE06 edges for the channel, and dielectric-dependent PBE0 edges for the vibrating glass. The channel is two mirrored halves, whose backs are capped with hydrogen and face each other across a gap.", "check_against_measurements": {"summary": "Barriers for holes were compared with 18 photoemission values from three groups, mostly of simple oxides on GaN. A change of insulator within one group's values was 0.63 eV off, against 1.03 eV for predicting no change, but among the metal oxides alone it was hardly better than predicting no change. Barriers for electrons failed the same check (1.6 eV off, no better than no change), and oxynitrides, the interface's own dipole and the other properties are unchecked.", "properties": {"barrier for holes": {"bar": "missed, with an error in a change of 0.63 eV, where 0.5 was allowed and predicting no change gives 1.03", "least_change_taken_as_resolved": "0.65 eV"}}, "failed": {"barrier for electrons": "an error in a change of 1.63 eV, against a bar of 0.50 and 1.60 for predicting no change"}}, "known_limit": "Against 12 measured cases on GaN and SiC, ten of this method's conduction edges were within about 0.8 eV, as often high as low. MgO's was about 3 eV too low, and that of an oxide of Al and Ti 1.5 eV too high. So a change in the barrier for electrons between insulators was no better than predicting none.", "caveats": ["By our own rule, a cell is partly crystallised if its cations' strongest Bragg peak is over half a perfect crystal's. Glassy ones have 0.15 to 0.4 of it, and some lie between.", "The hybrid's gaps of these glasses can miss those of real films by about 2 eV either way. Silica's is 9.9 eV against a measured 8.9 (Afanas'ev and Stesmans, 2000), and MgO's barriers on GaN are 2.3 eV for holes and 0.1 for electrons, against a measured 1.2 and 2.8 (Supardan and colleagues, 2019)."], "quench_ps": 15.0, "partly_crystallised": false, "strongest_bragg_peak_of_the_cations": 0.203, "barriers_ev": {"electrons": 3.043, "holes": 1.718}, "r2scan_gap_at_one_k_point_ev": 2.015, "largest_force_left_ev_angstrom": 0.06, "structure_from_learned_potential": {"lattice_angstrom": [[9.567, 5.524, 0.0], [-9.567, 5.524, 0.0], [0.0, 0.0, 45.655]], "sites_fractional": [["Ga", 0.9998, 0.4976, 0.6136], ["Ga", 0.1661, 0.8402, 0.6159], ["Ga", 0.0014, 0.0022, 0.6141], ["Ga", 0.1678, 0.3312, 0.6131], ["Ga", 0.3363, 0.6706, 0.6138], ["Ga", 0.3371, 0.1712, 0.614], ["Ga", 0.5047, 0.5006, 0.6143], ["Ga", 0.669, 0.8336, 0.6173], ["Ga", 0.4941, 0.9961, 0.6143], ["Ga", 0.6601, 0.3288, 0.6132], ["Ga", 0.8333, 0.6645, 0.6121], ["Ga", 0.8327, 0.1656, 0.615], ["N", 0.1659, 0.6701, 0.602], ["N", 0.3313, 0.0017, 0.5996], ["N", 0.1676, 0.1644, 0.6], ["N", 0.336, 0.5009, 0.6009], ["N", 0.5058, 0.8351, 0.6003], ["N", 0.5005, 0.336, 0.5989], ["N", 0.6674, 0.6688, 0.6008], ["N", 0.8337, 0.9991, 0.6007], ["N", 0.6646, 0.164, 0.6014], ["N", 0.8319, 0.496, 0.5993], ["N", 0.9975, 0.8339, 0.6005], ["N", 0.0003, 0.3314, 0.6003], ["Ga", 0.1666, 0.6678, 0.5582], ["Ga", 0.333, 0.0002, 0.5576], ["Ga", 0.1668, 0.1659, 0.5574], ["Ga", 0.3341, 0.5001, 0.5579], ["Ga", 0.5019, 0.8341, 0.5579], ["Ga", 0.5, 0.3337, 0.5569], ["Ga", 0.6663, 0.6675, 0.5578], ["Ga", 0.8329, 0.9993, 0.5581], ["Ga", 0.6664, 0.1659, 0.558], ["Ga", 0.833, 0.4992, 0.5571], ["Ga", 0.0002, 0.8338, 0.5576], ["Ga", 0.9996, 0.3326, 0.5576], ["N", 0.0, 0.5, 0.5437], ["N", 0.1667, 0.8333, 0.5437], ["N", 0.0, 0.0, 0.5437], ["N", 0.1667, 0.3333, 0.5437], ["N", 0.3333, 0.6667, 0.5437], ["N", 0.3333, 0.1667, 0.5437], ["N", 0.5, 0.5, 0.5437], ["N", 0.6667, 0.8333, 0.5437], ["N", 0.5, 0.0, 0.5437], ["N", 0.6667, 0.3333, 0.5437], ["N", 0.8333, 0.6667, 0.5437], ["N", 0.8333, 0.1667, 0.5437], ["Ga", 0.0, 0.5, 0.5008], ["Ga", 0.1667, 0.8333, 0.5008], ["Ga", 0.0, 0.0, 0.5008], ["Ga", 0.1667, 0.3333, 0.5008], ["Ga", 0.3333, 0.6667, 0.5008], ["Ga", 0.3333, 0.1667, 0.5008], ["Ga", 0.5, 0.5, 0.5008], ["Ga", 0.6667, 0.8333, 0.5008], ["Ga", 0.5, 0.0, 0.5008], ["Ga", 0.6667, 0.3333, 0.5008], ["Ga", 0.8333, 0.6667, 0.5008], ["Ga", 0.8333, 0.1667, 0.5008], ["N", 0.1667, 0.6667, 0.4868], ["N", 0.3333, 1.0, 0.4868], ["N", 0.1667, 0.1667, 0.4868], ["N", 0.3333, 0.5, 0.4868], ["N", 0.5, 0.8333, 0.4868], ["N", 0.5, 0.3333, 0.4868], ["N", 0.6667, 0.6667, 0.4868], ["N", 0.8333, 1.0, 0.4868], ["N", 0.6667, 0.1667, 0.4868], ["N", 0.8333, 0.5, 0.4868], ["N", 0.0, 0.8333, 0.4868], ["N", 1.0, 0.3333, 0.4868], ["Ga", 0.1667, 0.6667, 0.4439], ["Ga", 0.3333, 1.0, 0.4439], ["Ga", 0.1667, 0.1667, 0.4439], ["Ga", 0.3333, 0.5, 0.4439], ["Ga", 0.5, 0.8333, 0.4439], ["Ga", 0.5, 0.3333, 0.4439], ["Ga", 0.6667, 0.6667, 0.4439], ["Ga", 0.8333, 1.0, 0.4439], ["Ga", 0.6667, 0.1667, 0.4439], ["Ga", 0.8333, 0.5, 0.4439], ["Ga", 0.0, 0.8333, 0.4439], ["Ga", 1.0, 0.3333, 0.4439], ["N", 0.0, 0.5, 0.4299], ["N", 0.1667, 0.8333, 0.4299], ["N", 0.0, 0.0, 0.4299], ["N", 0.1667, 0.3333, 0.4299], ["N", 0.3333, 0.6667, 0.4299], ["N", 0.3333, 0.1667, 0.4299], ["N", 0.5, 0.5, 0.4299], ["N", 0.6667, 0.8333, 0.4299], ["N", 0.5, 0.0, 0.4299], ["N", 0.6667, 0.3333, 0.4299], ["N", 0.8333, 0.6667, 0.4299], ["N", 0.8333, 0.1667, 0.4299], ["Ga", 0.0, 0.5, 0.387], ["Ga", 0.1667, 0.8333, 0.387], ["Ga", 0.0, 0.0, 0.387], ["Ga", 0.1667, 0.3333, 0.387], ["Ga", 0.3333, 0.6667, 0.387], ["Ga", 0.3333, 0.1667, 0.387], ["Ga", 0.5, 0.5, 0.387], ["Ga", 0.6667, 0.8333, 0.387], ["Ga", 0.5, 0.0, 0.387], ["Ga", 0.6667, 0.3333, 0.387], ["Ga", 0.8333, 0.6667, 0.387], ["Ga", 0.8333, 0.1667, 0.387], ["N", 0.1667, 0.6667, 0.373], ["N", 0.3333, 1.0, 0.373], ["N", 0.1667, 0.1667, 0.373], ["N", 0.3333, 0.5, 0.373], ["N", 0.5, 0.8333, 0.373], ["N", 0.5, 0.3333, 0.373], ["N", 0.6667, 0.6667, 0.373], ["N", 0.8333, 1.0, 0.373], ["N", 0.6667, 0.1667, 0.373], ["N", 0.8333, 0.5, 0.373], ["N", 0.0, 0.8333, 0.373], ["N", 1.0, 0.3333, 0.373], ["H", 0.3333, 1.0, 0.3507], ["H", 0.1667, 0.1667, 0.3507], ["H", 0.3333, 0.5, 0.3507], ["H", 0.5, 0.8333, 0.3507], ["H", 0.6667, 0.6667, 0.3507], ["H", 0.6667, 0.1667, 0.3507], ["H", 0.8333, 0.5, 0.3507], ["H", 0.0, 0.8333, 0.3507], ["H", 1.0, 0.3333, 0.3507], ["Ga", 0.0054, 0.5053, 0.0021], ["Ga", 0.1714, 0.8311, 0.9983], ["Ga", 0.9986, 0.0017, 0.9997], ["Ga", 0.17, 0.333, 0.0016], ["Ga", 0.3409, 0.6638, 0.0], ["Ga", 0.3287, 0.1574, 0.0006], ["Ga", 0.5016, 0.4954, 0.0021], ["Ga", 0.6647, 0.8314, 0.0008], ["Ga", 0.4972, 0.0002, 0.0013], ["Ga", 0.665, 0.329, 0.9992], ["Ga", 0.8319, 0.6621, 0.9993], ["Ga", 0.8273, 0.1641, 0.9985], ["N", 0.1775, 0.6684, 0.0149], ["N", 0.3301, 0.9968, 0.0159], ["N", 0.1657, 0.1635, 0.0144], ["N", 0.3368, 0.4982, 0.015], ["N", 0.5005, 0.8324, 0.0142], ["N", 0.4992, 0.3278, 0.0142], ["N", 0.6669, 0.6654, 0.0137], ["N", 0.8307, 0.9986, 0.0143], ["N", 0.6673, 0.1677, 0.0143], ["N", 0.83, 0.495, 0.0142], ["N", 0.9997, 0.8316, 0.0116], ["N", 0.9983, 0.3308, 0.0125], ["Ga", 0.1692, 0.6682, 0.0571], ["Ga", 0.3326, 0.9994, 0.0574], ["Ga", 0.1668, 0.1657, 0.0571], ["Ga", 0.3338, 0.5003, 0.0575], ["Ga", 0.4998, 0.8332, 0.057], ["Ga", 0.5, 0.3318, 0.057], ["Ga", 0.6673, 0.667, 0.0569], ["Ga", 0.8331, 0.0001, 0.0568], ["Ga", 0.6672, 0.1673, 0.0568], ["Ga", 0.8321, 0.4988, 0.0569], ["Ga", 0.0007, 0.8334, 0.0558], ["Ga", 0.999, 0.3324, 0.0564], ["N", 0.0, 0.5, 0.0709], ["N", 0.1667, 0.8333, 0.0709], ["N", 0.0, 0.0, 0.0709], ["N", 0.1667, 0.3333, 0.0709], ["N", 0.3333, 0.6667, 0.0709], ["N", 0.3333, 0.1667, 0.0709], ["N", 0.5, 0.5, 0.0709], ["N", 0.6667, 0.8333, 0.0709], ["N", 0.5, 0.0, 0.0709], ["N", 0.6667, 0.3333, 0.0709], ["N", 0.8333, 0.6667, 0.0709], ["N", 0.8333, 0.1667, 0.0709], ["Ga", 0.0, 0.5, 0.1138], ["Ga", 0.1667, 0.8333, 0.1138], ["Ga", 0.0, 0.0, 0.1138], ["Ga", 0.1667, 0.3333, 0.1138], ["Ga", 0.3333, 0.6667, 0.1138], ["Ga", 0.3333, 0.1667, 0.1138], ["Ga", 0.5, 0.5, 0.1138], ["Ga", 0.6667, 0.8333, 0.1138], ["Ga", 0.5, 0.0, 0.1138], ["Ga", 0.6667, 0.3333, 0.1138], ["Ga", 0.8333, 0.6667, 0.1138], ["Ga", 0.8333, 0.1667, 0.1138], ["N", 0.1667, 0.6667, 0.1278], ["N", 0.3333, 1.0, 0.1278], ["N", 0.1667, 0.1667, 0.1278], ["N", 0.3333, 0.5, 0.1278], ["N", 0.5, 0.8333, 0.1278], ["N", 0.5, 0.3333, 0.1278], ["N", 0.6667, 0.6667, 0.1278], ["N", 0.8333, 1.0, 0.1278], ["N", 0.6667, 0.1667, 0.1278], ["N", 0.8333, 0.5, 0.1278], ["N", 0.0, 0.8333, 0.1278], ["N", 1.0, 0.3333, 0.1278], ["Ga", 0.1667, 0.6667, 0.1707], ["Ga", 0.3333, 1.0, 0.1707], ["Ga", 0.1667, 0.1667, 0.1707], ["Ga", 0.3333, 0.5, 0.1707], ["Ga", 0.5, 0.8333, 0.1707], ["Ga", 0.5, 0.3333, 0.1707], ["Ga", 0.6667, 0.6667, 0.1707], ["Ga", 0.8333, 1.0, 0.1707], ["Ga", 0.6667, 0.1667, 0.1707], ["Ga", 0.8333, 0.5, 0.1707], ["Ga", 0.0, 0.8333, 0.1707], ["Ga", 1.0, 0.3333, 0.1707], ["N", 0.0, 0.5, 0.1847], ["N", 0.1667, 0.8333, 0.1847], ["N", 0.0, 0.0, 0.1847], ["N", 0.1667, 0.3333, 0.1847], ["N", 0.3333, 0.6667, 0.1847], ["N", 0.3333, 0.1667, 0.1847], ["N", 0.5, 0.5, 0.1847], ["N", 0.6667, 0.8333, 0.1847], ["N", 0.5, 0.0, 0.1847], ["N", 0.6667, 0.3333, 0.1847], ["N", 0.8333, 0.6667, 0.1847], ["N", 0.8333, 0.1667, 0.1847], ["Ga", 0.0, 0.5, 0.2276], ["Ga", 0.1667, 0.8333, 0.2276], ["Ga", 0.0, 0.0, 0.2276], ["Ga", 0.1667, 0.3333, 0.2276], ["Ga", 0.3333, 0.6667, 0.2276], ["Ga", 0.3333, 0.1667, 0.2276], ["Ga", 0.5, 0.5, 0.2276], ["Ga", 0.6667, 0.8333, 0.2276], ["Ga", 0.5, 0.0, 0.2276], ["Ga", 0.6667, 0.3333, 0.2276], ["Ga", 0.8333, 0.6667, 0.2276], ["Ga", 0.8333, 0.1667, 0.2276], ["N", 0.1667, 0.6667, 0.2416], ["N", 0.3333, 1.0, 0.2416], ["N", 0.1667, 0.1667, 0.2416], ["N", 0.3333, 0.5, 0.2416], ["N", 0.5, 0.8333, 0.2416], ["N", 0.5, 0.3333, 0.2416], ["N", 0.6667, 0.6667, 0.2416], ["N", 0.8333, 1.0, 0.2416], ["N", 0.6667, 0.1667, 0.2416], ["N", 0.8333, 0.5, 0.2416], ["N", 0.0, 0.8333, 0.2416], ["N", 1.0, 0.3333, 0.2416], ["H", 0.3333, 1.0, 0.2639], ["H", 0.1667, 0.1667, 0.2639], ["H", 0.3333, 0.5, 0.2639], ["H", 0.5, 0.8333, 0.2639], ["H", 0.6667, 0.6667, 0.2639], ["H", 0.6667, 0.1667, 0.2639], ["H", 0.8333, 0.5, 0.2639], ["H", 0.0, 0.8333, 0.2639], ["H", 1.0, 0.3333, 0.2639], ["Be", 0.4355, 0.8258, 0.667], ["Be", 0.2593, 0.55, 0.7528], ["Be", 0.9902, 0.0571, 0.771], ["O", 0.4565, 0.1306, 0.8643], ["O", 0.6414, 0.07, 0.8478], ["Be", 0.5113, 0.7792, 0.9438], ["Be", 0.4051, 0.1911, 0.7286], ["Be", 0.262, 0.5812, 0.8261], ["O", 0.7982, 0.6167, 0.9594], ["O", 0.0009, 0.2896, 0.8279], ["O", 0.4865, 0.0128, 0.9627], ["O", 0.4124, 0.6875, 0.8165], ["O", 0.1711, 0.3846, 0.7501], ["Be", 0.8089, 0.1504, 0.687], ["Be", 0.4777, 0.6491, 0.7903], ["Mg", 0.4615, 0.8661, 0.8344], ["Be", 0.9402, 0.0845, 0.7227], ["Be", 0.8233, 0.2337, 0.8933], ["Be", 0.7132, 0.325, 0.9282], ["Be", 0.634, 0.4351, 0.7206], ["Be", 0.6324, 0.2978, 0.7692], ["O", 0.4954, 0.1844, 0.7537], ["O", 0.5079, 0.8521, 0.6955], ["Be", 0.0975, 0.5686, 0.717], ["O", 0.4183, 0.2281, 0.8219], ["O", 0.2794, 0.0547, 0.7116], ["Be", 0.1825, 0.3781, 0.714], ["O", 0.4986, 0.8509, 0.9167], ["O", 0.929, 0.3676, 0.8772], ["O", 0.3564, 0.4268, 0.9142], ["Be", 0.8125, 0.4762, 0.6551], ["O", 0.9532, 0.5571, 0.71], ["O", 0.9702, 0.8156, 0.6991], ["Be", 0.4798, 0.3046, 0.9562], ["Be", 0.8647, 0.8861, 0.8608], ["O", 0.3686, 0.9942, 0.9131], ["Be", 0.6797, 0.5873, 0.6685], ["O", 0.9466, 0.4642, 0.6527], ["O", 0.666, 0.4428, 0.7899], ["Be", 0.2321, 0.2792, 0.9076], ["Be", 0.4158, 0.3836, 0.7223], ["O", 0.0752, 0.2164, 0.9143], ["O", 0.9556, 0.3907, 0.7723], ["O", 0.8472, 0.7457, 0.8678], ["Be", 0.0091, 0.2993, 0.7596], ["Be", 0.2516, 0.3095, 0.7673], ["Be", 0.0348, 0.8953, 0.671], ["O", 0.7123, 0.0178, 0.7977], ["O", 0.3578, 0.4767, 0.71], ["Be", 0.8371, 0.4273, 0.857], ["O", 0.196, 0.5245, 0.8573], ["Be", 0.0277, 0.608, 0.8173], ["O", 0.8573, 0.4462, 0.9263], ["O", 0.8217, 0.6251, 0.6524], ["O", 0.0163, 0.6547, 0.7859], ["Be", 0.9789, 0.3933, 0.8069], ["O", 0.3761, 0.1987, 0.6533], ["Be", 0.9865, 0.8555, 0.7344], ["Be", 0.613, 0.1795, 0.8674], ["Be", 0.8978, 0.6558, 0.6982], ["O", 0.3908, 0.4181, 0.7878], ["Be", 0.0754, 0.1998, 0.9474], ["O", 0.1821, 0.3241, 0.6528], ["O", 0.329, 0.8037, 0.8696], ["O", 0.3601, 0.6769, 0.6532], ["Be", 0.6546, 0.5537, 0.9434], ["O", 0.4977, 0.3206, 0.7035], ["Be", 0.4854, 0.601, 0.7305], ["O", 0.8296, 0.7288, 0.7494], ["O", 0.8363, 0.1326, 0.6543], ["Be", 0.9555, 0.6977, 0.8614], ["O", 0.1969, 0.3391, 0.9616], ["Be", 0.3434, 0.4664, 0.947], ["Mg", 0.1945, 0.6847, 0.9428], ["Be", 0.1725, 0.1251, 0.7234], ["O", 0.6784, 0.2318, 0.7966], ["Be", 0.1377, 0.0446, 0.874], ["Be", 0.3234, 0.293, 0.8616], ["O", 0.6762, 0.3304, 0.85], ["O", 0.1222, 0.6148, 0.9044], ["O", 0.3596, 0.9113, 0.7498], ["O", 0.6766, 0.2102, 0.9034], ["O", 0.4791, 0.3978, 0.8667], ["Be", 0.7203, 0.3701, 0.8139], ["Be", 0.8118, 0.9982, 0.9562], ["O", 0.8924, 0.4577, 0.8243], ["O", 0.1024, 0.2074, 0.7036], ["Mg", 0.4825, 0.8353, 0.7368], ["O", 0.4179, 0.6464, 0.7568], ["Be", 0.1077, 0.2473, 0.8176], ["Be", 0.9829, 0.4102, 0.6809], ["O", 0.7621, 0.9169, 0.8445], ["O", 0.0246, 0.5815, 0.9661], ["O", 0.8719, 0.5556, 0.8783], ["Be", 0.5009, 0.0509, 0.7523], ["O", 0.6675, 0.8473, 0.9592], ["O", 0.4421, 0.9553, 0.6524], ["Be", 0.2134, 0.6447, 0.8772], ["O", 0.974, 0.0484, 0.9611], ["Be", 0.7759, 0.7748, 0.7768], ["Be", 0.072, 0.5557, 0.7738], ["Be", 0.7052, 0.6639, 0.7266], ["Be", 0.5082, 0.3276, 0.6672], ["O", 0.731, 0.3961, 0.7396], ["O", 0.6606, 0.3531, 0.6542], ["O", 0.6214, 0.7335, 0.7175], ["O", 0.2374, 0.2948, 0.8365], ["O", 0.629, 0.3215, 0.9566], ["O", 0.6218, 0.0267, 0.7469], ["O", 0.8127, 0.0168, 0.6999], ["Be", 0.8398, 0.9926, 0.6657], ["O", 0.113, 0.8593, 0.7491], ["Be", 0.4937, 0.4674, 0.8962], ["O", 0.7276, 0.5755, 0.7008], ["Be", 0.9627, 0.5056, 0.8997], ["Be", 0.7829, 0.9438, 0.8111], ["O", 0.1188, 0.1917, 0.7872], ["O", 0.9916, 0.0169, 0.8736], ["Be", 0.0515, 0.3902, 0.8552], ["O", 0.1397, 0.5471, 0.8052], ["Be", 0.8938, 0.5538, 0.9501], ["O", 0.7068, 0.8435, 0.6578], ["Be", 0.1007, 0.1877, 0.6698], ["Mg", 0.6145, 0.0481, 0.9318], ["Mg", 0.3292, 0.0229, 0.6715], ["O", 0.8764, 0.9218, 0.7896], ["Be", 0.3494, 0.0019, 0.9482], ["Be", 0.7475, 0.0709, 0.765], ["O", 0.1489, 0.8838, 0.6542], ["O", 0.8556, 0.2942, 0.6997], ["O", 0.8188, 0.0931, 0.8905], ["Be", 0.5619, 0.5004, 0.7795], ["O", 0.2009, 0.9575, 0.867], ["O", 0.2607, 0.1825, 0.8875], ["Be", 0.3803, 0.0814, 0.8322], ["Mg", 0.2053, 0.8297, 0.7812], ["Be", 0.3952, 0.88, 0.8996], ["Mg", 0.3386, 0.5053, 0.6689], ["O", 0.524, 0.498, 0.6562], ["Be", 0.2479, 0.9346, 0.7339], ["Be", 0.7423, 0.0246, 0.8611], ["Be", 0.6833, 0.1196, 0.8138], ["O", 0.171, 0.6174, 0.7463], ["O", 0.077, 0.7173, 0.8426], ["O", 0.1253, 0.4697, 0.6972], ["Mg", 0.8398, 0.5658, 0.7659], ["O", 0.3691, 0.6437, 0.958], ["O", 0.905, 0.1411, 0.7534], ["O", 0.5577, 0.504, 0.7418], ["O", 0.216, 0.8588, 0.9596], ["Be", 0.7684, 0.6115, 0.8867], ["Be", 0.8384, 0.3974, 0.7189], ["Be", 0.2228, 0.8495, 0.8494], ["O", 0.0223, 0.0167, 0.7383], ["Be", 0.3493, 0.3119, 0.8127], ["Be", 0.5195, 0.2974, 0.8502], ["O", 0.7901, 0.1254, 0.9582], ["O", 0.4989, 0.4667, 0.9604], ["O", 0.3495, 0.1615, 0.9599], ["O", 0.0042, 0.0207, 0.6576], ["Be", 0.9649, 0.1097, 0.8935], ["O", 0.3027, 0.2508, 0.7405], ["Be", 0.6459, 0.8475, 0.6933], ["O", 0.6454, 0.5568, 0.9095], ["O", 0.3253, 0.9297, 0.8199], ["O", 0.6281, 0.6685, 0.7885], ["Be", 0.3335, 0.0606, 0.8868]]}, "structure_after_r2scan": {"lattice_angstrom": [[9.567, 5.524, 0.0], [-9.567, 5.524, 0.0], [0.0, 0.0, 45.655]], "sites_fractional": [["Ga", 0.9999, 0.4985, 0.6138], ["Ga", 0.1665, 0.8416, 0.6161], ["Ga", 0.0026, 0.0039, 0.6143], ["Ga", 0.1685, 0.3328, 0.6132], ["Ga", 0.337, 0.6719, 0.6138], ["Ga", 0.3381, 0.1726, 0.614], ["Ga", 0.5051, 0.502, 0.6145], ["Ga", 0.6703, 0.8354, 0.6172], ["Ga", 0.4942, 0.997, 0.6142], ["Ga", 0.6609, 0.3301, 0.6135], ["Ga", 0.8336, 0.6657, 0.6122], ["Ga", 0.8333, 0.1668, 0.6152], ["N", 0.1663, 0.6712, 0.6021], ["N", 0.3316, 0.0029, 0.5996], ["N", 0.1683, 0.166, 0.6001], ["N", 0.3366, 0.5021, 0.6008], ["N", 0.5065, 0.8363, 0.6003], ["N", 0.5016, 0.3377, 0.5989], ["N", 0.6678, 0.67, 0.6008], ["N", 0.8349, 0.0007, 0.6008], ["N", 0.6651, 0.165, 0.6015], ["N", 0.8324, 0.4972, 0.5993], ["N", 0.998, 0.8352, 0.6005], ["N", 0.0008, 0.3328, 0.6004], ["Ga", 0.1666, 0.6679, 0.5584], ["Ga", 0.3329, 0.0003, 0.5577], ["Ga", 0.167, 0.1661, 0.5576], ["Ga", 0.3342, 0.5004, 0.5579], ["Ga", 0.502, 0.8342, 0.558], ["Ga", 0.5001, 0.334, 0.5571], ["Ga", 0.6663, 0.6677, 0.558], ["Ga", 0.8331, 0.9994, 0.5582], ["Ga", 0.6664, 0.1661, 0.5582], ["Ga", 0.833, 0.4993, 0.5572], ["Ga", 0.0002, 0.8341, 0.5578], ["Ga", 0.9997, 0.3329, 0.5577], ["N", 0.0, 0.5, 0.5437], ["N", 0.1667, 0.8333, 0.5437], ["N", 0.0, 0.0, 0.5437], ["N", 0.1667, 0.3333, 0.5437], ["N", 0.3333, 0.6667, 0.5437], ["N", 0.3333, 0.1667, 0.5437], ["N", 0.5, 0.5, 0.5437], ["N", 0.6667, 0.8333, 0.5437], ["N", 0.5, 0.0, 0.5437], ["N", 0.6667, 0.3333, 0.5437], ["N", 0.8333, 0.6667, 0.5437], ["N", 0.8333, 0.1667, 0.5437], ["Ga", 0.0, 0.5, 0.5008], ["Ga", 0.1667, 0.8333, 0.5008], ["Ga", 0.0, 0.0, 0.5008], ["Ga", 0.1667, 0.3333, 0.5008], ["Ga", 0.3333, 0.6667, 0.5008], ["Ga", 0.3333, 0.1667, 0.5008], ["Ga", 0.5, 0.5, 0.5008], ["Ga", 0.6667, 0.8333, 0.5008], ["Ga", 0.5, 0.0, 0.5008], ["Ga", 0.6667, 0.3333, 0.5008], ["Ga", 0.8333, 0.6667, 0.5008], ["Ga", 0.8333, 0.1667, 0.5008], ["N", 0.1667, 0.6667, 0.4868], ["N", 0.3333, 1.0, 0.4868], ["N", 0.1667, 0.1667, 0.4868], ["N", 0.3333, 0.5, 0.4868], ["N", 0.5, 0.8333, 0.4868], ["N", 0.5, 0.3333, 0.4868], ["N", 0.6667, 0.6667, 0.4868], ["N", 0.8333, 1.0, 0.4868], ["N", 0.6667, 0.1667, 0.4868], ["N", 0.8333, 0.5, 0.4868], ["N", 0.0, 0.8333, 0.4868], ["N", 1.0, 0.3333, 0.4868], ["Ga", 0.1667, 0.6667, 0.4439], ["Ga", 0.3333, 1.0, 0.4439], ["Ga", 0.1667, 0.1667, 0.4439], ["Ga", 0.3333, 0.5, 0.4439], ["Ga", 0.5, 0.8333, 0.4439], ["Ga", 0.5, 0.3333, 0.4439], ["Ga", 0.6667, 0.6667, 0.4439], ["Ga", 0.8333, 1.0, 0.4439], ["Ga", 0.6667, 0.1667, 0.4439], ["Ga", 0.8333, 0.5, 0.4439], ["Ga", 0.0, 0.8333, 0.4439], ["Ga", 1.0, 0.3333, 0.4439], ["N", 0.0, 0.5, 0.4299], ["N", 0.1667, 0.8333, 0.4299], ["N", 0.0, 0.0, 0.4299], ["N", 0.1667, 0.3333, 0.4299], ["N", 0.3333, 0.6667, 0.4299], ["N", 0.3333, 0.1667, 0.4299], ["N", 0.5, 0.5, 0.4299], ["N", 0.6667, 0.8333, 0.4299], ["N", 0.5, 0.0, 0.4299], ["N", 0.6667, 0.3333, 0.4299], ["N", 0.8333, 0.6667, 0.4299], ["N", 0.8333, 0.1667, 0.4299], ["Ga", 0.0, 0.5, 0.387], ["Ga", 0.1667, 0.8333, 0.387], ["Ga", 0.0, 0.0, 0.387], ["Ga", 0.1667, 0.3333, 0.387], ["Ga", 0.3333, 0.6667, 0.387], ["Ga", 0.3333, 0.1667, 0.387], ["Ga", 0.5, 0.5, 0.387], ["Ga", 0.6667, 0.8333, 0.387], ["Ga", 0.5, 0.0, 0.387], ["Ga", 0.6667, 0.3333, 0.387], ["Ga", 0.8333, 0.6667, 0.387], ["Ga", 0.8333, 0.1667, 0.387], ["N", 0.1667, 0.6667, 0.373], ["N", 0.3333, 1.0, 0.373], ["N", 0.1667, 0.1667, 0.373], ["N", 0.3333, 0.5, 0.373], ["N", 0.5, 0.8333, 0.373], ["N", 0.5, 0.3333, 0.373], ["N", 0.6667, 0.6667, 0.373], ["N", 0.8333, 1.0, 0.373], ["N", 0.6667, 0.1667, 0.373], ["N", 0.8333, 0.5, 0.373], ["N", 0.0, 0.8333, 0.373], ["N", 1.0, 0.3333, 0.373], ["H", 0.3333, 1.0, 0.3507], ["H", 0.1667, 0.1667, 0.3507], ["H", 0.3333, 0.5, 0.3507], ["H", 0.5, 0.8333, 0.3507], ["H", 0.6667, 0.6667, 0.3507], ["H", 0.6667, 0.1667, 0.3507], ["H", 0.8333, 0.5, 0.3507], ["H", 0.0, 0.8333, 0.3507], ["H", 1.0, 0.3333, 0.3507], ["Ga", 0.0042, 0.5058, 0.002], ["Ga", 0.1704, 0.8319, 0.9983], ["Ga", 0.9977, 0.0023, 0.9995], ["Ga", 0.1693, 0.3332, 0.0015], ["Ga", 0.3399, 0.6639, 0.9999], ["Ga", 0.3275, 0.1574, 0.0006], ["Ga", 0.5004, 0.4957, 0.0021], ["Ga", 0.6637, 0.8317, 0.0007], ["Ga", 0.4961, 0.0004, 0.0014], ["Ga", 0.6636, 0.3289, 0.9991], ["Ga", 0.8307, 0.6622, 0.9993], ["Ga", 0.8261, 0.1646, 0.9984], ["N", 0.1766, 0.6689, 0.0149], ["N", 0.3295, 0.9973, 0.016], ["N", 0.1647, 0.1638, 0.0145], ["N", 0.336, 0.4985, 0.015], ["N", 0.4998, 0.8327, 0.0142], ["N", 0.4981, 0.3283, 0.0143], ["N", 0.6658, 0.6657, 0.0137], ["N", 0.8299, 0.999, 0.0143], ["N", 0.6662, 0.1679, 0.0144], ["N", 0.829, 0.4955, 0.0143], ["N", 0.9986, 0.8321, 0.0116], ["N", 0.9979, 0.3315, 0.0125], ["Ga", 0.1692, 0.6683, 0.057], ["Ga", 0.3326, 0.9995, 0.0574], ["Ga", 0.1666, 0.1658, 0.057], ["Ga", 0.3336, 0.5004, 0.0575], ["Ga", 0.4996, 0.8332, 0.0569], ["Ga", 0.4999, 0.3319, 0.0569], ["Ga", 0.6671, 0.6671, 0.0569], ["Ga", 0.8329, 0.0002, 0.0567], ["Ga", 0.667, 0.1674, 0.0568], ["Ga", 0.8319, 0.4989, 0.0568], ["Ga", 0.0005, 0.8334, 0.0557], ["Ga", 0.9989, 0.3325, 0.0563], ["N", 0.0, 0.5, 0.0709], ["N", 0.1667, 0.8333, 0.0709], ["N", 0.0, 0.0, 0.0709], ["N", 0.1667, 0.3333, 0.0709], ["N", 0.3333, 0.6667, 0.0709], ["N", 0.3333, 0.1667, 0.0709], ["N", 0.5, 0.5, 0.0709], ["N", 0.6667, 0.8333, 0.0709], ["N", 0.5, 0.0, 0.0709], ["N", 0.6667, 0.3333, 0.0709], ["N", 0.8333, 0.6667, 0.0709], ["N", 0.8333, 0.1667, 0.0709], ["Ga", 0.0, 0.5, 0.1138], ["Ga", 0.1667, 0.8333, 0.1138], ["Ga", 0.0, 0.0, 0.1138], ["Ga", 0.1667, 0.3333, 0.1138], ["Ga", 0.3333, 0.6667, 0.1138], ["Ga", 0.3333, 0.1667, 0.1138], ["Ga", 0.5, 0.5, 0.1138], ["Ga", 0.6667, 0.8333, 0.1138], ["Ga", 0.5, 0.0, 0.1138], ["Ga", 0.6667, 0.3333, 0.1138], ["Ga", 0.8333, 0.6667, 0.1138], ["Ga", 0.8333, 0.1667, 0.1138], ["N", 0.1667, 0.6667, 0.1278], ["N", 0.3333, 1.0, 0.1278], ["N", 0.1667, 0.1667, 0.1278], ["N", 0.3333, 0.5, 0.1278], ["N", 0.5, 0.8333, 0.1278], ["N", 0.5, 0.3333, 0.1278], ["N", 0.6667, 0.6667, 0.1278], ["N", 0.8333, 1.0, 0.1278], ["N", 0.6667, 0.1667, 0.1278], ["N", 0.8333, 0.5, 0.1278], ["N", 0.0, 0.8333, 0.1278], ["N", 1.0, 0.3333, 0.1278], ["Ga", 0.1667, 0.6667, 0.1707], ["Ga", 0.3333, 1.0, 0.1707], ["Ga", 0.1667, 0.1667, 0.1707], ["Ga", 0.3333, 0.5, 0.1707], ["Ga", 0.5, 0.8333, 0.1707], ["Ga", 0.5, 0.3333, 0.1707], ["Ga", 0.6667, 0.6667, 0.1707], ["Ga", 0.8333, 1.0, 0.1707], ["Ga", 0.6667, 0.1667, 0.1707], ["Ga", 0.8333, 0.5, 0.1707], ["Ga", 0.0, 0.8333, 0.1707], ["Ga", 1.0, 0.3333, 0.1707], ["N", 0.0, 0.5, 0.1847], ["N", 0.1667, 0.8333, 0.1847], ["N", 0.0, 0.0, 0.1847], ["N", 0.1667, 0.3333, 0.1847], ["N", 0.3333, 0.6667, 0.1847], ["N", 0.3333, 0.1667, 0.1847], ["N", 0.5, 0.5, 0.1847], ["N", 0.6667, 0.8333, 0.1847], ["N", 0.5, 0.0, 0.1847], ["N", 0.6667, 0.3333, 0.1847], ["N", 0.8333, 0.6667, 0.1847], ["N", 0.8333, 0.1667, 0.1847], ["Ga", 0.0, 0.5, 0.2276], ["Ga", 0.1667, 0.8333, 0.2276], ["Ga", 0.0, 0.0, 0.2276], ["Ga", 0.1667, 0.3333, 0.2276], ["Ga", 0.3333, 0.6667, 0.2276], ["Ga", 0.3333, 0.1667, 0.2276], ["Ga", 0.5, 0.5, 0.2276], ["Ga", 0.6667, 0.8333, 0.2276], ["Ga", 0.5, 0.0, 0.2276], ["Ga", 0.6667, 0.3333, 0.2276], ["Ga", 0.8333, 0.6667, 0.2276], ["Ga", 0.8333, 0.1667, 0.2276], ["N", 0.1667, 0.6667, 0.2416], ["N", 0.3333, 1.0, 0.2416], ["N", 0.1667, 0.1667, 0.2416], ["N", 0.3333, 0.5, 0.2416], ["N", 0.5, 0.8333, 0.2416], ["N", 0.5, 0.3333, 0.2416], ["N", 0.6667, 0.6667, 0.2416], ["N", 0.8333, 1.0, 0.2416], ["N", 0.6667, 0.1667, 0.2416], ["N", 0.8333, 0.5, 0.2416], ["N", 0.0, 0.8333, 0.2416], ["N", 1.0, 0.3333, 0.2416], ["H", 0.3333, 1.0, 0.2639], ["H", 0.1667, 0.1667, 0.2639], ["H", 0.3333, 0.5, 0.2639], ["H", 0.5, 0.8333, 0.2639], ["H", 0.6667, 0.6667, 0.2639], ["H", 0.6667, 0.1667, 0.2639], ["H", 0.8333, 0.5, 0.2639], ["H", 0.0, 0.8333, 0.2639], ["H", 1.0, 0.3333, 0.2639], ["Be", 0.4372, 0.8287, 0.6668], ["Be", 0.2583, 0.5548, 0.7538], ["Be", 0.9903, 0.0609, 0.7713], ["O", 0.4522, 0.1328, 0.8648], ["O", 0.6375, 0.0715, 0.8482], ["Be", 0.5104, 0.7792, 0.9438], ["Be", 0.4044, 0.1953, 0.7288], ["Be", 0.2599, 0.584, 0.8264], ["O", 0.7962, 0.6173, 0.9595], ["O", 0.9985, 0.2921, 0.8281], ["O", 0.4848, 0.0129, 0.9629], ["O", 0.4103, 0.692, 0.8168], ["O", 0.1714, 0.389, 0.7506], ["Be", 0.8083, 0.153, 0.6872], ["Be", 0.4796, 0.6602, 0.7905], ["Mg", 0.4574, 0.8687, 0.8351], ["Be", 0.9405, 0.0881, 0.723], ["Be", 0.8202, 0.236, 0.8937], ["Be", 0.709, 0.3256, 0.9283], ["Be", 0.6329, 0.4391, 0.7212], ["Be", 0.6301, 0.3017, 0.7697], ["O", 0.4946, 0.1888, 0.7537], ["O", 0.511, 0.8589, 0.6952], ["Be", 0.0968, 0.5728, 0.7174], ["O", 0.4155, 0.2296, 0.822], ["O", 0.28, 0.0582, 0.7118], ["Be", 0.1821, 0.3824, 0.7145], ["O", 0.4972, 0.8516, 0.9168], ["O", 0.9256, 0.3694, 0.8774], ["O", 0.3531, 0.4314, 0.9141], ["Be", 0.8123, 0.479, 0.6554], ["O", 0.9515, 0.5588, 0.7102], ["O", 0.9688, 0.8185, 0.6992], ["Be", 0.4776, 0.3049, 0.9566], ["Be", 0.8609, 0.8877, 0.8614], ["O", 0.3675, 0.9951, 0.9135], ["Be", 0.6797, 0.5914, 0.6688], ["O", 0.946, 0.4667, 0.6528], ["O", 0.6634, 0.4465, 0.7907], ["Be", 0.2273, 0.2845, 0.9076], ["Be", 0.4153, 0.3886, 0.7226], ["O", 0.0703, 0.2207, 0.9145], ["O", 0.9542, 0.3938, 0.7725], ["O", 0.8431, 0.7469, 0.868], ["Be", 0.0094, 0.3041, 0.7599], ["Be", 0.2516, 0.3123, 0.7677], ["Be", 0.0351, 0.8982, 0.6713], ["O", 0.713, 0.0232, 0.7979], ["O", 0.3577, 0.4818, 0.7104], ["Be", 0.8334, 0.4285, 0.8572], ["O", 0.1927, 0.5271, 0.8575], ["Be", 0.0255, 0.6113, 0.8177], ["O", 0.8533, 0.4464, 0.9264], ["O", 0.8194, 0.6265, 0.6522], ["O", 0.0142, 0.6582, 0.7863], ["Be", 0.9765, 0.3956, 0.8072], ["O", 0.3769, 0.2009, 0.6532], ["Be", 0.9872, 0.8595, 0.7347], ["Be", 0.6087, 0.1806, 0.8676], ["Be", 0.8967, 0.659, 0.6995], ["O", 0.3891, 0.4186, 0.788], ["Be", 0.0728, 0.2016, 0.9475], ["O", 0.1831, 0.3272, 0.6529], ["O", 0.3254, 0.8053, 0.8701], ["O", 0.3628, 0.6793, 0.6532], ["Be", 0.6522, 0.5561, 0.9435], ["O", 0.4972, 0.3255, 0.7036], ["Be", 0.485, 0.6062, 0.7311], ["O", 0.8292, 0.7322, 0.7497], ["O", 0.8378, 0.1358, 0.6545], ["Be", 0.9508, 0.6982, 0.8617], ["O", 0.196, 0.3397, 0.9616], ["Be", 0.3418, 0.4686, 0.9471], ["Mg", 0.1907, 0.6854, 0.9426], ["Be", 0.1719, 0.1288, 0.7237], ["O", 0.6765, 0.2349, 0.7967], ["Be", 0.1335, 0.0454, 0.8755], ["Be", 0.3196, 0.296, 0.8623], ["O", 0.6728, 0.3316, 0.8502], ["O", 0.117, 0.6166, 0.9045], ["O", 0.3617, 0.916, 0.75], ["O", 0.673, 0.2116, 0.9036], ["O", 0.476, 0.3995, 0.867], ["Be", 0.7175, 0.3723, 0.8142], ["Be", 0.811, 0.9989, 0.9563], ["O", 0.8901, 0.4602, 0.8245], ["O", 0.1028, 0.2118, 0.7038], ["Mg", 0.4851, 0.8417, 0.7365], ["O", 0.4174, 0.653, 0.7571], ["Be", 0.1059, 0.2496, 0.8179], ["Be", 0.9811, 0.4139, 0.6815], ["O", 0.7604, 0.9202, 0.8448], ["O", 0.022, 0.5802, 0.966], ["O", 0.8667, 0.5561, 0.8785], ["Be", 0.5023, 0.0564, 0.7525], ["O", 0.6669, 0.8481, 0.9591], ["O", 0.4404, 0.9564, 0.6522], ["Be", 0.209, 0.6466, 0.8774], ["O", 0.973, 0.0492, 0.9609], ["Be", 0.7754, 0.7793, 0.777], ["Be", 0.0697, 0.559, 0.7742], ["Be", 0.704, 0.6674, 0.7272], ["Be", 0.5083, 0.3299, 0.6674], ["O", 0.7295, 0.4008, 0.7402], ["O", 0.6605, 0.3556, 0.6542], ["O", 0.6211, 0.7381, 0.7179], ["O", 0.2354, 0.2982, 0.8369], ["O", 0.6261, 0.3213, 0.9569], ["O", 0.6244, 0.0339, 0.7468], ["O", 0.8142, 0.02, 0.7], ["Be", 0.8413, 0.9959, 0.6659], ["O", 0.1135, 0.8616, 0.7488], ["Be", 0.4908, 0.4709, 0.8963], ["O", 0.7268, 0.5795, 0.701], ["Be", 0.9582, 0.5067, 0.8997], ["Be", 0.7823, 0.9479, 0.8113], ["O", 0.1192, 0.1936, 0.7877], ["O", 0.9872, 0.0168, 0.8748], ["Be", 0.0488, 0.3923, 0.8555], ["O", 0.1385, 0.5508, 0.8054], ["Be", 0.8905, 0.5532, 0.9503], ["O", 0.7086, 0.8468, 0.6578], ["Be", 0.1017, 0.1914, 0.6701], ["Mg", 0.6126, 0.0488, 0.9319], ["Mg", 0.3303, 0.0258, 0.6718], ["O", 0.8764, 0.9259, 0.7899], ["Be", 0.3477, 0.0025, 0.9484], ["Be", 0.7495, 0.0778, 0.7652], ["O", 0.1495, 0.8868, 0.6543], ["O", 0.8524, 0.2965, 0.6999], ["O", 0.8147, 0.095, 0.8908], ["Be", 0.559, 0.5036, 0.7802], ["O", 0.1964, 0.9586, 0.8682], ["O", 0.2559, 0.1861, 0.8881], ["Be", 0.3784, 0.0839, 0.8323], ["Mg", 0.2043, 0.8321, 0.7813], ["Be", 0.3936, 0.8806, 0.8998], ["Mg", 0.3405, 0.5079, 0.6692], ["O", 0.5245, 0.5014, 0.6562], ["Be", 0.2495, 0.9385, 0.7341], ["Be", 0.7388, 0.0266, 0.8614], ["Be", 0.6811, 0.1228, 0.814], ["O", 0.1698, 0.6214, 0.7468], ["O", 0.0733, 0.7192, 0.8431], ["O", 0.1236, 0.4727, 0.6978], ["Mg", 0.8369, 0.5693, 0.767], ["O", 0.3688, 0.6446, 0.9581], ["O", 0.906, 0.1463, 0.7535], ["O", 0.557, 0.5086, 0.7422], ["O", 0.2142, 0.8594, 0.9597], ["Be", 0.764, 0.613, 0.8868], ["Be", 0.8367, 0.3994, 0.7197], ["Be", 0.2182, 0.852, 0.8499], ["O", 0.0224, 0.0204, 0.7386], ["Be", 0.3473, 0.3139, 0.813], ["Be", 0.5161, 0.2997, 0.8503], ["O", 0.7885, 0.1256, 0.9582], ["O", 0.497, 0.4668, 0.9604], ["O", 0.3477, 0.1616, 0.96], ["O", 0.0055, 0.0244, 0.6577], ["Be", 0.9604, 0.1111, 0.8941], ["O", 0.3018, 0.2548, 0.7405], ["Be", 0.6476, 0.8515, 0.6935], ["O", 0.642, 0.5581, 0.9098], ["O", 0.3208, 0.9314, 0.8206], ["O", 0.6269, 0.6743, 0.7886], ["Be", 0.3307, 0.0598, 0.8872]]}, "definitions": "The barrier for holes is the channel's valence edge less the insulator's, and that for electrons is the insulator's conduction edge less the channel's. By our own rule, the glass's valence edge passes over one filled level for every 20 anions, which in oxides usually puts it 0.2 to 0.7 eV under the highest, and with nitrogen can put it further. Its conduction edge passes over up to as many empty levels that are spread over fewer than ten atoms.", "run_times": ["r²SCAN and HSE06 on the channel's crystal (4 atoms): 11 s on 16 vCPUs (Intel Xeon).", "melt, quench and vibrations of the glass with PET-MAD, 6 runs (150 atoms): 2,165 to 2,335 s each on 4 vCPUs (Intel Xeon).", "r²SCAN relaxation of the glass in the DFT code, 6 runs (150 atoms): 106 to 310 s each on 16 vCPUs (AMD EPYC, Intel Xeon).", "levels of the glass in the DFT code, once with HSE06 and twice with dielectric-dependent PBE0, 6 runs (150 atoms): 158 to 509 s each on 16 vCPUs (AMD EPYC, Intel Xeon).", "melt and quench of the insulator on the channel with PET-MAD, 10 runs (335 atoms): 821 to 2,396 s each on 16 vCPUs (AMD EPYC, Intel Xeon).", "r²SCAN relaxation of the stack in the DFT code, 10 runs (425 atoms): 303 to 823 s each on 16 vCPUs (AMD EPYC, Intel Xeon)."]}